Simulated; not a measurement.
{"formula": "TbRhSn", "space_group": "P-62m", "property": "orbital make-up of the electronic states", "method": {"name": "r²SCAN, with Löwdin's projections of the states", "program": "our DFT code", "known_error": "In our tests on 61 crystals, our DFT code and VASP agreed within 0.05 eV on a centre and 1 point on a share nine times in ten, but another choice of orbitals often changes a share by 10 to 60% of itself, and typically moves a centre by 0.1 eV, or by 0.3 for an early metal's d and 0.7 for a metal's p."}, "notes": ["Our DFT code projects the states on free atoms' orbitals, made orthogonal by Löwdin's method, and our own script averages over energy, so counts and shares are approximate.", "A shell's centre is the mean energy of the middle 80% of its filled states, over all its element's atoms, and its marks are the means around their 10% and 90% points. Its count includes its share of the bonds, so a formally empty shell has one too.", "Energies are from the Fermi level, and states are counted down to −12 eV, or −17 for Tb 5d, Sn 5s and Sn 5p. A shell may have gaps between its marks, so its centre is a mean and needn't be a level. Weight in a distant band can pull a mark far out, and the centre too.", "Densities of states are of both spins, and are converged to about 5%, except beside narrow peaks and in dips. Those at the Fermi level are averaged over about 0.1 eV, so beside a steep edge they take in its tail.", "The rest of the states lies in shells that aren't named, such as most elements' outer s, or in no orbital, as between the atoms. Most metals' empty p shells aren't projected on, so their neighbours' counts and shares take in part of that weight.", "The d shell of Tb is wide enough to take in part of the neighbours' states, so its weight in the filled states and at the Fermi level can be too high.", "These states are calculated without spin–orbit coupling, which would split Sn 5p.", "The remaining notes are on the crystal's structure and ground state.", "Tb is calculated as trivalent, with its 4f electrons held in the core, so their moment and levels are left out. Its PAW file is pslibrary's, regenerated with an added f projector that was set by agreement with VASP.", "The ground state's values with spin–orbit coupling are our DFT code's without it, plus the changes that VASP finds in r²SCAN, since our DFT code can't add it with our PAW files that hold 4f electrons in the core."], "caution": "The crystal's structure or ground state is in some doubt; see the notes after the results.", "structure": {"cell": {"a": 7.524, "c": 3.852}, "sites": [["Tb", "3f", 0.4072, 0, 0], ["Rh", "1a", 0, 0, 0], ["Rh", "2d", "1/3", "2/3", 0.5], ["Sn", "3g", 0.7399, 0, 0.5]], "relaxed_in": "r²SCAN", "starting_structure": "a calculated one from the Materials Project"}, "values": {"filled_shells": {"Tb 5d": {"electrons_per_atom": 2.1, "centre_eV": -2.34, "lower_mark_eV": -6.0, "upper_mark_eV": -0.3}, "Rh 4d": {"electrons_per_atom": 8.4, "centre_eV": -2.27, "lower_mark_eV": -3.6, "upper_mark_eV": -1.1}, "Sn 5s": {"electrons_per_atom": 1.3, "centre_eV": -7.76, "lower_mark_eV": -9.2, "upper_mark_eV": -4.0}, "Sn 5p": {"electrons_per_atom": 2.7, "centre_eV": -2.77, "lower_mark_eV": -5.0, "upper_mark_eV": -0.4}}, "states_at_the_fermi_level_per_eV_per_atom": 0.67, "mean_states_per_eV_per_atom_in_ranges_from_the_fermi_level": {"−1.5 to 0 eV": 0.71, "−0.3 to 0 eV": 0.78, "0 to 0.3 eV": 0.45, "0 to 1.5 eV": 0.35}, "shares_at_the_fermi_level_percent": {"Tb 5d": 33, "Sn 5p": 33, "Rh 4d": 27, "Sn 5s": 1, "the rest": 7}, "states_at_the_fermi_level_per_eV_per_atom_of_its_element": {"Tb 5d": 0.66, "Rh 4d": 0.54, "Sn 5s": 0.016, "Sn 5p": 0.66}}, "ground_state": {"method": "r²SCAN", "program": "our DFT code", "energy_above_hull_meV_per_atom": 0, "magnetic_order_without_4f_moments": "none"}, "notes_on_the_results": {"notes": ["Within 1.5 eV of the Fermi level the density of states, per eV and atom and averaged over about 0.1 eV, is highest (1.02) at the lower end of that range. Within 1.5 eV of the Fermi level it is lowest (0.24) at +1.00 eV.", "The remaining notes are on the crystal's structure and ground state.", "Learned potentials relaxed some other structures of this formula and put them higher, and DFT didn't calculate them, so one may still be lower."]}, "run_times": {"this_property": ["Our DFT code, r²SCAN single point with density of states (9 atoms, 324 k-points, 1,700-point k-mesh for the density of states): 16 s on 16 vCPUs (AMD EPYC)."]}}